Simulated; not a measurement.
{"formula": "Ag2ZrS3", "space_group": "Cc", "property": "refractive index and optical absorption", "method": {"name": "r²SCAN by independent particles, moved to HSE06's gap, without excitons, local fields, phonons or spin–orbit coupling", "program": "dft", "known_error": "In our tests on 54 crystals with direct gaps over 1.2 eV, it missed the refractive index measured below the gap by 3% on average, while Abbe numbers were about a quarter too high, and absorption near the edge was often only half the measured."}, "notes": ["The onsets share the error of HSE06's gap. In our tests on nine compounds of Cu with an early transition metal, HSE06 was usually too wide, by 0.3 eV on average, and in two such oxides of Ag it was within 0.25.", "Coordinates of k are in the reciprocal axes of the conventional cell.", "The remaining notes are on the crystal's structure and ground state.", "r²SCAN puts Cu's and Ag's filled d levels too high, so such a compound's gap is typically 0.6 to 1.1 eV too narrow, and can close."], "caution": "Some of these results are doubtful; see the notes after them.", "structure": {"cell": {"a": 7.174, "b": 11.11, "c": 6.714, "beta": 115.51}, "sites": [["Ag", "4a", 0, 0.0895, 0], ["Ag", "4a", 0.0495, 0.2617, 0.5745], ["Zr", "4a", 0.0154, 0.4142, 0.1461], ["S", "4a", 0.225, 0.4239, 0.9044], ["S", "4a", 0.2346, 0.2329, 0.3243], ["S", "4a", 0.2817, 0.0726, 0.8404]], "relaxed_in": "r²SCAN", "starting_structure": "a calculated one from the Open Quantum Materials Database"}, "values": {"refractive_index_at_long_wavelengths": 3.02, "electronic_permittivity": 9.15, "refractive_index_at_589_nm": 3.61, "refractive_index_at_589_nm_by_polarisation": {"at 22° from a": 3.37, "at 48° from c": 3.51, "along b": 3.94}, "birefringence_at_long_wavelengths": 0.169, "birefringence_at_589_nm": 0.57, "abbe_number": null, "onset_of_direct_absorption_at_1_per_μm_eV": 1.73, "onset_above_band_gap_eV": 0.24, "onset_of_direct_absorption_at_10_per_μm_eV": 2.18, "direct_absorption_at_589_nm_per_μm": 7.8, "efficiency_of_an_ideal_solar_cell_0.5_μm_thick_by_direct_absorption_percent": 23.6}, "ground_state": {"method": "r²SCAN", "program": "dft", "energy_above_hull_meV_per_atom": 56, "magnetic_order": "none"}, "notes_on_the_results": {"notes": ["Every transition is moved up by 0.56 eV, which makes the least direct gap 1.71 eV, as in HSE06. The band gap in HSE06 is 1.49 eV, and without phonons nothing is absorbed between the two.", "The transition across r²SCAN's least direct gap, at the zone-boundary point k = (0, 1, 0), is weak: its Kane energy 2|p|²/m is 0.23 eV, as a mean over polarisations. The first transition at that point whose mean Kane energy is 1 eV or more lies 3.00 eV higher.", "The polarisations' onsets lie close together: their spread, from where one reaches 1 per μm to where all do, is 0.07 eV.", "Up to 9 eV, the mean ε₂, smoothed by 0.1 eV, has peaks of 9.6 at 3.2 eV and 9.0 at 5.7 eV.", "Light of 589 nm lies above the direct gap, so the index there is the real part of a complex one, which we haven't tested and which can change fast with the wavelength. The mean index rises by 0.1557 from 656 to 486 nm, for an Abbe number of 16.8, which doesn't count, since the crystal absorbs at or near those wavelengths.", "Sunlight (AM1.5G) offers 29.3 mA/cm² above the band gap of 1.49 eV, of which a film 500 nm thick on a mirror, with no reflection at its front, absorbs 21.6 by direct transitions. With only the radiative loss of a perfect absorber with that gap, a film's efficiency would be 23.6%."]}, "run_times": {"this_property": ["HSE06 single point with band energies (12 atoms, 4×4×4 k-mesh, bands at 2 k-points): 50 s on 16 vCPUs (Intel Xeon).", "r²SCAN single point with independent-particle optics (12 atoms, 150 k-points, 75-point k-mesh for the optics, 125 bands, k·p interpolation between the k-points): 79 s on 4 vCPUs (Intel Xeon).", "r²SCAN single point with independent-particle optics (12 atoms, 150 k-points, 1 k-point for the optics, 28 empty bands): 89 s on 4 vCPUs (Intel Xeon).", "Together these used 25 vCPU-minutes."]}}